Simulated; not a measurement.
{"formula": "Ni2Mo3O8", "space_group": "P6_3mc", "property": "relaxed structure and ground state", "method": {"name": "BLYP", "program": "dft", "in_general": "The crystal is relaxed with density functional theory in a plane-wave PAW code, using BLYP, a GGA functional, with spin. DFT starts from a learned potential's guess (PET-MAD or PET-OMat) where that lies near the starting structure, and from the starting structure too where the guess goes far. A few collinear magnetic orders are tried wherever a moment survives, and the relaxation keeps the starting symmetry unless such an order lowers it. All this is at 0 K, for perfectly ordered crystals, without zero-point energy, spin–orbit coupling, a Hubbard U or long-range dispersion forces."}, "values": {"volume_Å3_per_atom": 11.46, "density_g_per_cm3": 5.94, "formation_energy_eV_per_atom": -1.657, "band_gap_eV": 0.39, "least_direct_gap_eV": 0.47, "magnetic_order": "antiferromagnetic", "net_spin_moment_μB_per_formula_unit": 0.0, "largest_atomic_spin_moment_μB": 1.48}, "structure": {"cell": {"a": 5.848, "c": 10.06}, "sites": [["Ni", "2b", "1/3", "2/3", 0], ["Ni", "2b", "1/3", "2/3", 0.4359], ["Mo", "6c", 0.1461, 0.8539, 0.7006], ["O", "2a", 0, 0, 0.0606], ["O", "2b", "1/3", "2/3", 0.8037], ["O", "6c", 0.1692, 0.8308, 0.3152], ["O", "6c", 0.4885, 0.5115, 0.583]], "relaxed_in": "BLYP", "starting_structure": "a calculated one from the Materials Cloud three-dimensional crystals database, as copied in the data set Massive Atomic Diversity", "before_relaxation": {"space_group": "P6_3mc", "cell": {"a": 5.716, "c": 9.748}, "sites": [["Ni", "2b", "1/3", "2/3", 0], ["Ni", "2b", "1/3", "2/3", 0.4347], ["Mo", "6c", 0.1466, 0.8534, 0.6994], ["O", "2a", 0, 0, 0.0565], ["O", "2b", "1/3", "2/3", 0.8033], ["O", "6c", 0.1706, 0.8294, 0.3167], ["O", "6c", 0.4892, 0.5108, 0.58]]}}, "notes_on_the_results": {"notes": ["Relaxed Ni₂Mo₃O₈: space group P6_3mc, 26 atoms in the primitive cell, 11.46 Å³ per atom, 5.94 g/cm³", "Neighbours: Ni1 has 4 O (1 at 1.97 and 3 at 1.99 Å) [NiO₄ tetrahedron, angles 104 to 115°]. Ni2 has 6 O (3 at 2.06 and 3 at 2.16 Å) [NiO₆ octahedron, angles 78 to 96°]. Mo has 6 O at 1.98 to 2.16 Å and 2 Mo at 2.56 Å [MoO₆ octahedron, angles 79 to 100°]. O1 has 3 Mo at 2.04 Å. O2 has 1 Ni at 1.97 Å and 3 Mo at 2.16 Å. O3 has 2 Mo at 1.98 Å and 1 Ni at 2.06 Å. O4 has 2 Ni at 1.99 and 2.16 Å and 2 Mo at 2.12 Å. The shortest Ni–Mo distance is 3.27 Å and Ni–Ni 3.44 Å.", "DFT ends in this structure from the starting structure. From a learned potential's guess it ends with 20 of the 26 atoms over 0.15 Å from their places here, by up to 0.48 Å for O, in a cell that is strained by up to 3%. That is 841 meV higher for all 26 atoms together.", "Formation energy: −1.657 eV per atom, from ferromagnetic fcc Ni (space group Fm-3m), bcc Mo (space group Im-3m) and O₂ molecules.", "Magnetism: antiferromagnetic, with no net moment. Spins are opposed in 1/3 of the Ni1–Ni2 pairs at 3.44 Å and in none at 4.39 Å. The spins form (100) layers 1.7 to 3.4 Å apart, two up and two down. The moments within atomic spheres, whose radii are about 0.4 of each atom's shortest bond and so grow with it, are Ni1 ±1.45; Ni2 ±1.48; O2 ±0.05; O3 ±0.05; O4 ±0.13 and ±0.01 μB.", "This is the lowest state found from 14 collinear starts. On the structure relaxed from parallel spins, rougher runs with fewer k-points give the states these energies in meV per Ni, by the share of Ni1–Ni2 pairs that are opposed: parallel, 0; this order (1/3 at 3.43 Å and none at 4.40 Å), +0.6; 1/3 at 3.43 Å and all at 4.40 Å, +1.8; 2/3 at 3.43 Å and all at 4.40 Å, +2.7; all at 3.43 Å and none at 4.40 Å, +7.7. With each relaxed and with the full k-points, this state lies 4.7 meV per Ni below parallel spins. The list leaves out further states, from +3.6 up.", "This order shifts atoms by up to 0.09 Å, which is averaged out in the structure above. Before that averaging, Ni2 has 6 O at 2.02 to 2.18 Å.", "Band gap (BLYP): 0.39 eV, indirect. The least direct gap is 0.47 eV. That is in the zone of the magnetic cell, which is twice as large as the crystal's primitive cell and folds its bands."]}, "run_times": {"this_calculation": ["The learned potential PET-OMat, first guess at the structure, which DFT may not use (26 atoms): 15 s on 4 vCPUs (AMD EPYC).", "BLYP single point, 4 runs (26 atoms, spin-polarised): from 27 s (75 k-points, light settings) to 2.4 min (48 k-points) on 4 vCPUs (AMD EPYC), summing to 3.8 min.", "BLYP relaxation, 13 runs (spin-polarised): from 18 s (26 atoms, 196 k-points, 2 steps) to 4.9 min (52 atoms, 45 k-points, 9 steps) on 16 vCPUs, summing to 18 min.", "BLYP single point, 26 runs (26 atoms): from 11 s (75 k-points, light settings) to 49 s (196 k-points, spin-polarised) on 4 vCPUs (AMD EPYC), summing to 11 min.", "BLYP single point, 23 runs (spin-polarised): from 25 s (52 atoms, 54 k-points, light settings) to 2.6 min (52 atoms, 96 k-points) on 16 vCPUs, summing to 25 min.", "BLYP single point with band energies, 2 runs (52 atoms, 96 k-points, spin-polarised): 76 s (bands at 19 k-points) and 3.3 min (bands at 49 k-points) on 16 vCPUs.", "Together these used 14 vCPU-hours."]}}